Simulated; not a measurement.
{"formula": "Rh2ZnGe", "space_group": "Fm-3m", "property": "relaxed structure and formation energy", "method": {"name": "r²SCAN", "program": "dft", "known_error": "On alloys and other crystals with few anions or none in our tests, it missed measured formation enthalpies by 0.05 eV per atom and volumes by 1.5% on average. Its competing phases and elements may have used one too. Put on one zero, their energies agreed within 0.13 meV per atom in nine of ten, but about one magnetic run in fifty ended in another state."}, "notes": ["A learned potential took the relaxation's first steps, and DFT finished it. No distortion of lower symmetry was looked for, except any that an order of spins or orbitals brings, so the crystal may be unstable against one.", "The hull is built from a list of measured and predicted phases of these elements, in the same method. Most of those were relaxed by a learned potential and then loosely by DFT, which in a few left the potential's cell as it was.", "In our tests the cohesive energies of 22 transition metals missed by 0.4 eV per atom on average, and a compound carries its elements' errors in proportion.", "The states at the Fermi level are averaged over about 0.1 eV.", "The formation energy is relative to fcc Rh, hcp Zn and diamond Ge.", "Our list of phases has no other structure of this formula, so none was compared.", "The relaxed crystal is itself among the listed phases, one from the Materials Project."], "values": {"formation_energy_eV_per_atom": -0.521, "energy_above_hull_meV_per_atom": 49, "cohesive_energy_eV_per_atom": 4.58, "band_gap_eV": 0.0, "states_at_fermi_level_per_eV_per_atom": 0.35, "unenhanced_sommerfeld_coefficient_mJ_per_K2_per_mol_of_atoms": 0.81, "density_g_per_cm3": 10.6, "volume_Å3_per_atom": 13.46, "magnetic_order": "none", "dimensions_of_bonding": 3, "is_polar": false, "nearest_neighbours_Å": {"Rh–Ge": 2.6, "Rh–Zn": 2.6}, "neighbours": {"Rh": "4 Ge at 2.60 Å, 4 Zn at 2.60 Å and 6 Rh at 3.00 Å", "Zn": "8 Rh at 2.60 Å and 6 Ge at 3.00 Å", "Ge": "8 Rh at 2.60 Å and 6 Zn at 3.00 Å"}, "lowest_mixture_of_other_formulas": [{"formula": "Rh3Zn2Ge", "space_group": "P-3m1", "share_of_atoms": 0.75, "formation_energy_eV_per_atom": -0.575, "structure_is_by_analogy": true}, {"formula": "RhGe", "space_group": "Pnma", "share_of_atoms": 0.25, "formation_energy_eV_per_atom": -0.558, "structure_is_from": "the Materials Project"}], "energy_above_that_mixture_meV_per_atom": 49}, "structure": {"cell": {"a": 5.995}, "sites": [["Rh", "8c", 0.25, 0.25, 0.25], ["Zn", "4a", 0, 0, 0], ["Ge", "4b", 0.5, 0.5, 0.5]], "relaxed_in": "r²SCAN", "before_relaxation": {"source": "a calculated one from the Materials Project", "space_group": "Fm-3m", "cell": {"a": 6}, "sites": [["Rh", "8c", 0.25, 0.25, 0.25], ["Zn", "4a", 0, 0, 0], ["Ge", "4b", 0.5, 0.5, 0.5]]}}, "notes_on_the_results": {"notes": ["No lower state came from starting with parallel spins."]}, "run_times": {"relaxation_and_ground_state": ["The learned potential PET-MAD, first guess at the structure, which DFT may not use (4 atoms): 9 s on 4 vCPUs (Intel Xeon).", "r²SCAN single point, 4 runs (4 atoms): from 4 s (6×6×6 k-mesh, spin-polarised) to 6 s (9×9×9 k-mesh, light settings) on 4 vCPUs, summing to 20 s.", "r²SCAN relaxation, 2 runs (4 atoms, 4 steps): 4 s (9×9×9 k-mesh) and 9 s (16×16×16 k-mesh) on 4 vCPUs.", "r²SCAN single point with band energies (4 atoms, 9×9×9 k-mesh, bands at 145 k-points): 6 s on 4 vCPUs (Intel Xeon Platinum 8488C).", "Together these used 3.2 vCPU-minutes."]}}